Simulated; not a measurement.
{"property": "capture of carriers at a defect's level", "host": "α-Al₂O₃", "formula": "Al2O3", "space_group": "R-3c", "defect": "Se on a site of O", "symbol": "Se_O", "level": "(+6/+5)", "series": ["Capture at the levels of Se_O in α-Al₂O₃", "Capture at the (+6/+5) level of Se_O in α-Al₂O₃, alone and with a neighbouring defect", "Capture at the (+6/+5) level of defects on a site of O in α-Al₂O₃", "Capture at the (+6/+5) level of Se on an anion's site, in several hosts"], "method": "Every value is calculated by DFT, and not measured, in our plane-wave PAW DFT code. Each is under its method's name: the screened hybrid HSE06; DD-r²SCAN, which is r²SCAN with a share of 1/ε∞ = 0.322 of unscreened exact exchange; the middle-range hybrid HISS; or plain r²SCAN, whose gap is too narrow. The cell has 190 sites, on r²SCAN's lattice, with one mean-value k-point and smooth cutoffs centred on 510 eV (HSE06 and HISS) and 540 eV (DD-r²SCAN and r²SCAN). Each charge's start came from a search of many sites, shapes and spins in r²SCAN and HSE06. HSE06 relaxed those starts. To find two states that a downhill path joins, one charge's structure is then given the other charge and relaxed. Each method relaxed both states at those spins, and followed each along the line through the minima, with closed shells kept unpolarised. Lower electronic states were searched for at both minima's structures, and not at the other points. The points take a looser SCF tolerance than the default, which moved a test's energy by under 0.2 meV. Where the carrier leaves its orbital on the defect, the difference of the two curves is extended as a straight line. Levels have Kumagai and Oba's correction (Phys. Rev. B 89, 195205), and count from that method's own band edges. The ions beyond the cell are added, as a second vibration that a point charge displaces, to the relaxation energies, Huang–Rhys factors, light, barriers and cross-sections. Cross-sections follow Alkauskas, Yan and Van de Walle (Phys. Rev. B 90, 075202), on each method's anharmonic curves. All take HSE06's electron–phonon coupling with the bands within 26 meV of the edge, uncorrected for the cell's charge, and a point charge's Sommerfeld factor at HSE06's harmonic mean mass. That analysis is by our own code. There is no spin–orbit coupling, dispersion term, vibrational entropy or narrowing of the gap by vibrations.", "lab_check": {"result": "This kind missed most of the marks that were set before it was compared with measurements. Only its levels passed. The figures are HSE06's, mostly for Si, Ge and GaN, and no gate oxide or silicon nitride was checked.", "levels": "Passed in HSE06 and DD-r²SCAN, and missed in the other two. 55 of 57 were found, and missed by 0.13 eV on average (10% of the gap), and by up to 0.67. DD-r²SCAN's missed by 0.13, HISS's by 0.18 and r²SCAN's by 0.28. Differences within a host missed by 0.14 eV, which is 90% of their mean size, though those over 0.2 eV had the right sign in 93% of pairs. The only three in oxides (Ga₂O₃ and ZnO) were all about 0.4 eV too shallow (34 to 71% of their depth). HSE06's gaps of GaN and AlN are 8% too narrow, and the other hybrids' 5 to 16% too wide. Oxides' gaps may be further off.", "relaxation_energies": "Missed. 20 were too large by 0.17 eV on average (53% of the measured mean), as an offset and not a factor, and the other hybrids' were larger still. In GaN about 0.07 eV of that comes from how the measured ones are defined. Changes within a host were good to 28%, and those over 0.1 eV had the right sign in 96% of pairs. Ten phonon energies were 37% too low, largely as they leave out the ions beyond the cell.", "light": "Missed. All 16 energies were too low, by 0.45 eV on average (17%; DD-r²SCAN's missed by 12% and HISS's by 11%) and by up to 1.3 in ZnO, though changes over 0.2 eV within a host all had the right sign. Ten widths in GaN were within 11% on average, but their order was unreliable.", "cross_sections": "Missed badly. 30 of 44 got a value. The 16 that release under three times their relaxation energy were off by a median factor of 10, and by up to 10⁵. The other 14 were off by a median factor of about 6,000, and by up to 10¹⁰ or more, nearly all too low, as were all 7 at attractive centres.", "barriers": "Missed. The cross-sections' own had a value for only 11, which missed by 0.02 eV on average, or as much as their size. Of the 16 classical barriers on the curves, 8 were under 0.1 eV, and the rest were 0.12 to 2.3 eV. So a high barrier or a small cross-section here doesn't show that the real capture is slow."}, "known_error": "A random sample, of 69 levels of 25 defects, was repeated in HSE06 in a cell about twice as large, at one k-point. In gaps over 2 eV the levels moved by 0.3% of the gap on average, the relaxation energies by 1.5% of their mean and the barriers by 5% of theirs. In narrower gaps those were 1.3%, 7% and 27%, the last mostly in a few cases. Cross-sections typically moved under twofold, but at worst by over 10⁵ (in Ge). By the later, fuller set of those repeats, about one in nine distances between the minima, and one in seven Huang–Rhys factors, moved by 10% or more. Searching 26 crossings in all coordinates changed their barriers by about 20% of their mean, and lowered 5 by over 0.1 eV. In a small cell, VASP's HSE06 repeated 172 sums of the two relaxation energies to 0.3% of their mean in the wider gaps, and to 0.5% in the narrower. In one more it ended in another electronic state, and was 55% higher. A barrier that rests on an extended curve is rough. Searching 47 defects again, with three times the random moves, found a state that was over 0.1 eV lower at 5 of their 154 stable charges (3%), all in oxides.", "definitions": "Q is the mass-weighted distance along the straight line from the higher charge's minimum (x = 0) to the lower's (x = 1). A charge's relaxation energy is its energy at the other's structure above its own minimum. Its phonon energy is from the cell's curvature along Q about that minimum, and its Huang–Rhys factor counts the phonons in its relaxation. A barrier on the curves is the least classical energy at which the two states meet, with the carrier at its band's edge. Tunnelling or a crossing off the line can make a real activation energy far lower, and a repulsive centre's field adds to it. Marcus's is (released − λ)²/4λ, for the mean relaxation energy λ, where the two are within twofold. A capture is inverted if it releases more than the final charge's relaxation energy. Light's energies are vertical ones, between the level and that band's edge. They're given where they lie in the gap and both charges keep the carrier on the defect, and don't show that it glows. A width is at half height, for a Gaussian. It takes one vibration along the line for all those in the cell, and so is narrower than they would give wherever soft and stiff ones both take part. A cross-section is for direct capture by many phonons alone, into one final structure, and is the coefficient over √(3kT/m), with the density-of-states mass. It leaves out capture through excited or hydrogen-like states, other vibrations, Auger capture and light, so a real one can be far larger. The carrier is taken to be in its band, though many oxides trap holes by themselves. A host's atom between the sites, with an empty site beside it, has sometimes just swung aside by about 1 Å, with its bonds whole. A small v is a vacancy.", "notes_with_values_in_HSE06_unless_they_name_another_method": ["Some of these results are doubtful; see the notes after them."], "band_gap_eV": {"HSE06": 8.11, "DD-r²SCAN": 10.15, "HISS": 9.45, "r²SCAN": 7.15}, "level_above_valence_band_eV": {"HSE06": 0.11, "DD-r²SCAN": 1.0, "HISS": 0.64, "r²SCAN": -0.7}, "distance_between_the_minima_u½Å": {"HSE06": 3.77, "DD-r²SCAN": 4.41, "HISS": 4.39, "r²SCAN": 2.92}, "longest_move_of_an_atom_Å": {"HSE06": 0.53, "DD-r²SCAN": 0.62, "HISS": 0.62, "r²SCAN": 0.35}, "part_of_each_relaxation_energy_from_ions_beyond_the_cell_eV": 0.39, "states": [{"charge": 6, "net_spin_μB": 0, "structure_in_HSE06": "One Al lies between the sites, with 6 O at 1.80 to 2.04 Å. One Al lies between the sites, with 6 O at 1.80 to 1.98 Å and 1 Se at 2.76 Å. One Se lies between the sites, with 3 O at 1.67 to 1.87 Å and 3 Al at 2.76 to 2.88 Å. A 6-fold site of Al is empty, 1.52 Å from the Al, 4.28 Å from the Al and 1.61 Å from the Se. A 4-fold site of O is empty, 3.20 Å from the Al, 3.32 Å from the Al and 1.16 Å from the Se. A 6-fold site of Al is empty, 4.17 Å from the Al, 1.63 Å from the Al and 1.15 Å from the Se. Of the host's other atoms, these have drawn apart: Al–O from 1.97 to 2.61 Å.", "relaxation_energy_eV": {"HSE06": 1.26, "DD-r²SCAN": 1.52, "HISS": 1.55, "r²SCAN": 0.93}, "phonon_energy_meV": {"HSE06": 42, "DD-r²SCAN": 51, "HISS": 51, "r²SCAN": 29}, "Huang_Rhys_factor": {"HSE06": 24.0, "DD-r²SCAN": 26.0, "HISS": 26.0, "r²SCAN": 22.0}}, {"charge": 5, "net_spin_μB": 1, "structure_in_HSE06": "One Al lies between the sites, with 6 O at 1.80 to 2.04 Å. One Al lies between the sites, with 6 O at 1.81 to 2.02 Å and 1 Se at 2.82 Å. One Se lies between the sites, with 2 O at 1.69 Å and 1 Al at 2.82 Å. A 6-fold site of Al is empty, 1.53 Å from the Al, 4.20 Å from the Al and 1.41 Å from the Se. A 4-fold site of O is empty, 3.21 Å from the Al, 3.22 Å from the Al and 1.24 Å from the Se. A 6-fold site of Al is empty, 4.18 Å from the Al, 1.55 Å from the Al and 1.28 Å from the Se.", "relaxation_energy_eV": {"HSE06": 2.5, "DD-r²SCAN": 3.09, "HISS": 3.1, "r²SCAN": 1.57}, "phonon_energy_meV": {"HSE06": 39, "DD-r²SCAN": 40, "HISS": 40, "r²SCAN": 36}, "Huang_Rhys_factor": {"HSE06": 57.0, "DD-r²SCAN": 70.0, "HISS": 71.0, "r²SCAN": 36.0}}], "electron_capture": {"reaction": "Se_O(+6) + e⁻ → Se_O(+5)", "centre": "attractive", "energy_released_eV": {"HSE06": 8.0, "DD-r²SCAN": 9.15, "HISS": 8.8, "r²SCAN": 7.85}, "barrier_rests_on_an_extended_curve_in": "HSE06, DD-r²SCAN, HISS and r²SCAN", "barrier_on_the_curves_eV": {"HSE06": "over 2.5", "DD-r²SCAN": "over 2.5", "HISS": "over 2.5", "r²SCAN": "over 2.5"}, "Marcus's_barrier_eV": {"HSE06": "over 2.5", "HISS": "over 2.5", "r²SCAN": "over 2.5"}, "emitted_light_eV": {"HSE06": 5.5, "DD-r²SCAN": 6.07, "HISS": 5.71, "r²SCAN": 6.27}, "its_width_at_0_K_eV": {"HSE06": 0.77, "DD-r²SCAN": 0.74, "HISS": 0.74, "r²SCAN": 0.72}, "doubts_on_the_cross_section": "In HSE06 the capture releases over three times its relaxation energy, where one vibration gives far too little, and other routes usually take over. An attractive centre often captures much faster through its hydrogen-like states.", "direct_multiphonon_cross_section_at_300_K_cm²": {"HSE06": "under 1e-24", "DD-r²SCAN": "under 1e-24", "HISS": "under 1e-24", "r²SCAN": "under 1e-24"}, "in_HSE06": {"coupling_eV_per_u½Å": 0.033, "coupling_taken_at": "Se_O(+5)", "Sommerfeld_factor_at_300_K": 60.0}}, "hole_capture": {"reaction": "Se_O(+5) + h⁺ → Se_O(+6)", "centre": "repulsive", "energy_released_eV": {"HSE06": 0.11, "DD-r²SCAN": 1.0, "HISS": 0.64, "r²SCAN": -0.7}, "Marcus's_barrier_eV": {"HSE06": 0.41, "HISS": 0.3, "r²SCAN": 0.76}, "absorbed_light_that_frees_the_carrier_eV": {"HSE06": 2.61, "DD-r²SCAN": 4.08, "HISS": 3.74, "r²SCAN": 0.88}, "doubts_on_the_cross_section": "A point charge overstates the repulsion of so heavy or weakly screened a carrier.", "direct_multiphonon_cross_section_at_300_K_cm²": {"HSE06": "under 1e-24", "DD-r²SCAN": "under 1e-24", "HISS": "under 1e-24", "r²SCAN": "under 1e-24"}, "in_HSE06": {"coupling_eV_per_u½Å": 0.01, "coupling_taken_at": "Se_O(+6)", "Sommerfeld_factor_at_300_K": 1.1e-11}}, "agreement_between_methods": {"the_level_lies": {"in the gap's lower half": "HSE06, DD-r²SCAN and HISS", "outside the gap": "r²SCAN"}, "the_lower_barrier_on_the_curves_is": {"the hole's": "HSE06, DD-r²SCAN, HISS and r²SCAN"}, "the_electron's_capture_is": {"inverted": "HSE06, DD-r²SCAN, HISS and r²SCAN"}, "the_hole's_capture_is": {"not inverted": "HSE06, DD-r²SCAN, HISS and r²SCAN"}, "range_of_λ_among_the_hybrids_as_percent_of_its_mean": 21}, "atoms_in_HSE06": {"orbital_that_takes_the_carrier": "By Löwdin's projections at x = 0.4 and one k-point, which can make like atoms differ, it has 51% on Se1 (mostly p), 14% on O1 (mostly p), 10% on O3 (mostly p) and 7% on O2 (mostly p), and 1% on the half of the atoms that is furthest from the defect.", "bonds_and_near_distances_that_change_most_Å_from_+6_to_+5": ["O1–Se1 1.871 → 2.640", "Al6–O1 2.612 → 2.028", "Al5–O1 2.163 → 1.861", "Al4–O1 2.183 → 2.005", "Al2–Se1 3.110 → 2.933", "Al3–Se1 3.159 → 2.991"], "columns": "atom | place at x = 0, in Å from the defect's middle | move to x = 1, in Å | moments at x = 0 and 1, in μB | Bader charges likewise", "nearest_atoms": ["Al1 | -0.34 -0.13 2.89 | 0.05 0.11 -0.07 | 0.00 0.02 | 2.58 2.57", "Se1 | 0.05 0.16 0.18 | -0.12 -0.17 -0.17 | 0.00 0.52 | 2.05 1.53", "Al2 | -0.30 0.00 -2.91 | 0.01 0.00 -0.01 | 0.00 0.01 | 2.58 2.57", "O1 | 0.42 1.09 1.76 | 0.06 0.38 0.37 | 0.00 0.05 | -1.41 -1.69", "O2 | -1.06 1.38 -0.09 | -0.03 -0.04 0.06 | 0.00 0.10 | -1.31 -1.30", "O3 | -0.98 -1.17 0.02 | -0.12 -0.16 -0.12 | 0.00 0.09 | -1.27 -1.30", "O4 | -1.97 0.09 -2.25 | 0.01 -0.01 0.00 | 0.00 0.00 | -1.72 -1.71", "O5 | -1.99 -0.11 2.16 | 0.03 0.01 -0.01 | 0.00 0.01 | -1.71 -1.71", "O6 | 0.49 -1.46 -2.20 | -0.01 -0.03 -0.04 | 0.00 0.03 | -1.71 -1.70", "O7 | 0.64 1.40 -2.23 | 0.01 0.02 -0.02 | 0.00 0.04 | -1.70 -1.70", "O8 | 0.64 -1.46 2.12 | 0.01 0.03 0.03 | 0.00 0.05 | -1.67 -1.69", "O9 | -0.99 -1.36 4.17 | 0.01 0.01 -0.02 | 0.00 0.00 | -1.73 -1.73", "O10 | -1.02 1.25 4.08 | -0.07 0.02 0.08 | 0.00 0.00 | -1.73 -1.73", "O11 | 1.22 0.04 4.10 | 0.01 0.02 0.06 | 0.00 0.00 | -1.73 -1.73", "Al3 | -0.24 -2.77 -0.95 | -0.02 -0.05 -0.02 | 0.00 0.01 | 2.60 2.60", "Al4 | -0.31 2.90 0.79 | 0.04 -0.07 0.07 | 0.00 0.01 | 2.59 2.59", "Al5 | 2.22 1.32 2.95 | -0.06 0.07 -0.01 | 0.00 0.00 | 2.59 2.59", "Al6 | -0.32 2.87 3.52 | 0.07 -0.06 -0.06 | 0.00 0.00 | 2.58 2.59"]}, "curves_in_HSE06": {"columns": "x | Q in u½Å | the cell's energy in eV above its own minimum, of Se_O(+6) | of Se_O(+5). Brackets mark a point that the curve leaves out, as one charge's electrons are changing their state there or before it, and a dash one that wasn't obtained.", "points": ["-0.58 | -2.18 | 2.690 | –", "-0.47 | -1.79 | 1.465 | (5.287)", "-0.35 | -1.31 | 0.620 | 4.066", "-0.29 | -1.09 | 0.377 | 3.622", "0.00 | 0.00 | 0.000 | 2.103", "0.20 | 0.75 | 0.080 | 1.346", "0.40 | 1.51 | 0.240 | 0.771", "0.60 | 2.26 | 0.422 | 0.358", "0.80 | 3.02 | 0.620 | 0.096", "1.00 | 3.77 | 0.866 | 0.000", "1.25 | 4.70 | 1.328 | 0.178", "1.44 | 5.44 | 1.937 | 0.639", "1.63 | 6.15 | 2.842 | 1.446", "1.81 | 6.82 | 4.119 | 2.657"]}, "host_crystal": {"primitive_cell_Å": ["-4.7596 0.0000 0.0000", "2.3798 -4.1219 0.0000", "-2.3798 1.3740 4.3321"], "supercell_matrix": [[-2, -3, -1], [0, 2, -1], [3, 0, -1]], "nearest_image_Å": 12.7, "means_over_directions_in_r²SCAN": {"optical_permittivity": 3.1, "static_permittivity": 10.1, "mean_longitudinal_optical_phonon_meV": 108}, "masses_of_one_band_and_valley_in_HSE06": {"electron": {"density_of_states": 0.38, "harmonic_mean": 0.38}, "hole": {"density_of_states": 2.1, "harmonic_mean": 0.9}}}, "notes_on_the_results": {"notes_with_values_in_HSE06_unless_they_name_another_method": ["In Se_O(+6), Se has left its site.", "In Se_O(+5), Se has left its site.", "In HSE06, DD-r²SCAN, HISS and r²SCAN the charge correction of Se_O(+6) is large or fits poorly, so the level is less sure.", "In HSE06, DD-r²SCAN, HISS and r²SCAN the charge correction of Se_O(+5) is large or fits poorly, so the level is less sure.", "In DD-r²SCAN and HISS an atom moves by over 0.6 Å, so one straight vibration describes the change only roughly.", "In r²SCAN the level lies outside the gap, so one of the two charges would give up its carrier to a band."]}, "run_times": ["HSE06 relaxation and search for lower electronic states in our DFT code, 3 runs (190 atoms): 19 to 25 s each on one H100.", "HSE06 in our DFT code: both charges' relaxations, the points of both curves, and the searches for lower electronic states (190 atoms): 153 s on one H100.", "HSE06 relaxation of the perfect supercell, and band edges in the primitive cell, in our DFT code (190 atoms): 22 s on one H200.", "HSE06 electron–phonon couplings with the band edges in our DFT code (190 atoms): 110 s on one H100.", "DD-r²SCAN in our DFT code: both charges' relaxations, the points of both curves, and the searches for lower electronic states (190 atoms): 200 s on one H100.", "DD-r²SCAN relaxation of the perfect supercell, and band edges in the primitive cell, in our DFT code (190 atoms): 14 s on one H200.", "HISS in our DFT code: both charges' relaxations, the points of both curves, and the searches for lower electronic states (190 atoms): 207 s on one H100.", "HISS relaxation of the perfect supercell, and band edges in the primitive cell, in our DFT code (190 atoms): 28 s on one H200.", "r²SCAN in our DFT code: both charges' relaxations, the points of both curves, and the searches for lower electronic states (190 atoms): 684 s on 32 vCPUs (AMD EPYC 9755).", "r²SCAN relaxation of the perfect supercell, and band edges in the primitive cell, in our DFT code (190 atoms): 12 s on 32 vCPUs (AMD EPYC)."]}